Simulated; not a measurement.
{"title": "Selective deposition: binding and first reactions of Ti(NMe₂)₄ [tetrakis(dimethylamido)titanium] on methylated amorphous SiO₂ (a model of SiOCH), with 2.8 Si–CH₃ and 1.4 OH per nm²", "notation": "A star marks what is bound to the surface. NMe₂ is dimethylamido.", "series": [{"series": "Selective deposition: Ti(NMe₂)₄ [tetrakis(dimethylamido)titanium] on each surface", "what_changes": "the surface"}, {"series": "Selective deposition: each precursor on methylated amorphous SiO₂ (a model of SiOCH), with 2.8 Si–CH₃ and 1.4 OH per nm²", "what_changes": "the precursor"}], "method": {"slab": "The slab was cut from a glass that the learned potential PET-MAD-S 1.6 quenched from the melt, and that r²SCAN+rVV10 relaxed to zero stress. Its lower part is held, and the cut bonds there are capped with H or OH. That potential chose which silanols to condense, and CH₃ then took the place of four of the six OH that were left. One OH lies in the open, and the other is sheltered, on a Si that also bears a CH₃. r²SCAN+rVV10 relaxed that, and found none of a learned potential's annealed forms lower. For this record DFT relaxed all but the 34 held atoms of the slab's 109 (Si₂₉C₄H₂₀O₅₆), in a periodic cell of 12.05 by 12.04 Å at 91° (1.45 nm²) that is 32.5 Å high.", "dft": "Plane-wave PAW DFT, with a cutoff of 540 eV (around which the plane waves fade out), the Γ point alone, Gaussian smearing of 0.01 eV and a dipole correction. Each gas is one molecule in a box, at the same cutoff. Structures were converged on r²SCAN+rVV10's own forces, to 0.03 eV/Å unless a doubt says otherwise, by our optimiser, in which a learned potential only chooses the next point. Each energy is then a single point with a search for lower electronic states, magnetic ones included. The values in HSE06-D3(BJ), optB88-vdW, rev-vdW-DF2 and ωB97M-V are such single points on r²SCAN+rVV10's structures, and not those methods' own minima or saddles.", "search_for_poses": "Poses of the whole molecule were proposed by the learned potential PET-MAD-S 1.6.0 and another learned potential, from 240 starts and by brief heating. DFT relaxed 6 of the lowest. The bound state is the lowest that stayed whole, of those and of the reactions' own starts, and a lower one may exist.", "search_for_reactions": "The sorts of reaction were chosen by rule, from the molecule's groups and the face's sites. Each was searched with the potential PET-MAD (PET-MAD-S 1.6, learned from r²SCAN without spin), with D3(BJ) added, from many docked starts at a few sites of each kind and from the lowest poses, by climbing from half-made bonds and by driving them. A second search with a learned potential proposed further paths. DFT followed the likeliest paths of the likeliest sorts, going by their tops and by how firmly their products are held. A product is its own path's, and a lower one may lie at another site. No barrier was searched for between the gas, the bound state and a path's own start. A lower path, or another reaction altogether, may exist.", "warnings": "The optimiser's points go through the program's interface for dynamics, which can warn of a trajectory's energy whenever the search jumps to an unrelated structure. A real change of electronic state at a given structure shows against its single point, and is then listed as a doubt.", "states": "All of these are r²SCAN+rVV10's, unless a key names another method. An atom's number is its place in the cell, and a bonded neighbour is any atom within about 1.3 times the sum of the covalent radii, which at a saddle can be a mere contact. Energies count from the surface before the step, with any arriving gas far away. An imaginary wavenumber is from DFT's curvature along a direction that the optimiser's model gave, so its size is a lower limit. A slab's gap and edges are those of the whole thin slab at its k-points, surface states and underside included, so they aren't the material's own. Where a molecule has no bound empty level, its LUMO is a state of its box. The dipole is the whole cell's, and is positive where its positive end is on top. Positions are those of the molecule and the atoms that hold it, with the vacuum along +z."}, "known_errors": ["This method's transition states missed our check against measurements: r²SCAN+rVV10 put 18 of 19, mostly of small molecules on silicon and metals, lower against the gas than experiments do, and was off by 0.38 eV on average (76% of their mean size, or 3.7 decades in a rate at 250 °C), and rev-vdW-DF2 by 0.30 eV (59%). A second check judged r²SCAN+rVV10's mean errors by pass marks that we fixed beforehand. Its measurements are mostly of small molecules, and its desorptions mostly of weakly bound ones, near 200 K. The 55 free-energy barriers to desorption from metals were 22% off, mostly too high, which passes, but is no better than guessing one value for all (rev-vdW-DF2 was 30% off, mostly too low, and misses). Without Au and Ag r²SCAN+rVV10's error is 32%, which would miss. The 31 on bare oxides and graphite were 18% off, which passes (rev-vdW-DF2 was 29% off, and misses). The 20 prefactors of desorption were 1.5 decades off, mostly too high, which only just passes, but is no better than guessing one value for all. The 16 free-energy barriers to a first reaction on metals were 26% off, mostly too low, which misses (rev-vdW-DF2 was 26% off, mostly too low, and misses). The 14 free-energy barriers to a layer's decomposition on metals were 51% off, mostly too high, which misses, and is no better than guessing one value for all (rev-vdW-DF2 was 50% off, and misses). The worst was four times too high, in a perfect layer that left its fragments no free site, and 3 more layers gave no value. The 10 chances that a precursor reacts at a collision were 4.2 decades off, too high in 8, which misses, and is no better than guessing one value for all (rev-vdW-DF2 was 4.0 decades off, too high in 8, and misses). About half of those references are our estimates from the dose that saturates a face, whereas the calculation is for its best site. The 12 chances that H₂ or CH₄ reacts at a collision with a metal were 1.6 decades off, too high in 12, which passes (rev-vdW-DF2 was 1.0 decades off, too high in 10, and passes). The 43 full layers' densities were 27% off, which misses. On metals the outcome was right for 42 of 43 molecules that react on heating, and 18 of 27 that leave whole, which misses. Another 5 of its slowest cases hadn't ended. No rate was checked for a precursor of Mo, Ru or Hf, on a native oxide, or for any precursor on a layer.", "In r²SCAN+rVV10, 39 bound states moved by 0.02 eV on average (1% of the binding), and by 0.2 eV at most. The tops of 34 fastest reactions moved by 0.11 eV (11% of the barrier): four were lower by 0.1 to 0.5 eV, and three were higher, the worst by 0.8 and 1.2 eV. Once a slower reaction's top fell by 0.5 eV, which made it the fastest. Both searches share their potentials and their rules for sites, so they can miss the same path.", "Outside the rates, energies are electronic ones, extrapolated to no smearing, with no zero-point, thermal or entropy terms and no spin–orbit coupling. They hold for this slab and coverage, and the slab's size wasn't varied for this case.", "The face is one ideal slab, without steps, defects or impurities other than any that its description names, and it carries one such molecule in each cell.", "These are calculated steps on ideal slabs, and no forecast of whether or where a film grows, even where the methods agree. A rule that we built on such steps called 22 of 50 published cases of selective deposition rightly (44%), where always saying “no selectivity” gets 25.", "The SiOCH slab may not be in its lowest form. "], "doubts": ["This is one patch of 1.5 nm² of one glass, whose sites differ from each other and from other patches'. It has strained small rings, and hollows about 5 Å deep. Its methyls are all on top, where a real low-k film also has them inside, and often pores."], "binding": {"value": {"quantity": "adsorption energy, which is negative where it binds. With its sign turned it's the barrier to desorption, if none lies in the way of adsorption", "eV": {"r²SCAN+rVV10": -0.97, "HSE06-D3(BJ)": -1.01, "optB88-vdW": -1.16, "rev-vdW-DF2": -0.88, "ωB97M-V": -0.95}, "agreement": "The slab's 5 methods with dispersion agree on the sign, and span 0.28 eV, or 29% of r²SCAN+rVV10's value."}, "relaxed_poses_above_the_lowest_in_r²SCAN+rVV10_eV": "0.00, 0.00, 0.00, 0.20, 0.22, 0.22. These are the relaxations' own energies, before any search for a lower magnetic state.", "held_by": "1 hydrogen bond between its N and the face's H", "shortest_distances_Å": {"its N to the face's H": 1.63}, "its_most_stretched_bond": "Ti–N, by 4%", "states": {"the surface alone": {"bonded_neighbours_Å": {"H107": "O106 0.96"}, "bader_charges_e": {"H107": 0.61}, "gap_eV": {"r²SCAN+rVV10": 6.29, "HSE06-D3(BJ)": 7.33}, "band_edges_from_the_vacuum_eV": {"r²SCAN+rVV10": {"highest_filled": -7.73, "lowest_empty": -1.43}, "HSE06-D3(BJ)": {"highest_filled": -8.57, "lowest_empty": -1.24}}, "dipole_e_Å": -0.13}, "the free molecule": {"bonded_neighbours_Å": {"Ti110": "N121 1.91, N139 1.91, N130 1.91, N112 1.91", "N121": "C120 1.44, C122 1.45, Ti110 1.91"}, "bader_charges_e": {"Ti110": 2.07, "N121": -1.22}, "homo_lumo_gap_eV": {"r²SCAN+rVV10": 3.46, "HSE06-D3(BJ)": 4.55}}, "the bound molecule": {"bonded_neighbours_Å": {"H107": "O106 1.02", "Ti110": "N112 1.89, N130 1.89, N139 1.90, N121 1.99", "N121": "C120 1.45, C122 1.46, Ti110 1.99"}, "bader_charges_e": {"H107": 0.62, "Ti110": 2.06, "N121": -1.24, "sum over the atoms from the gas": 0.1}, "gap_eV": {"r²SCAN+rVV10": 3.46, "HSE06-D3(BJ)": 4.51}, "dipole_e_Å": 0.29}}, "vibrations": {"method": "r²SCAN+rVV10, harmonic, with imaginary wavenumbers written as negative", "moving_atoms": "C8H25N4Ti", "zero_point_energy_less_the_reactants_eV": 0.05, "wavenumbers_per_cm": [3094, 3091, 3091, 3090, 3088, 3054, 3042, 3039, 3005, 2996, 2987, 2981, 2980, 2973, 2972, 2969, 2953, 2949, 2944, 2941, 2938, 2933, 2932, 2931, 2488, 1511, 1508, 1504, 1499, 1490, 1487, 1486, 1480, 1480, 1479, 1475, 1474, 1466, 1463, 1458, 1457, 1456, 1450, 1447, 1445, 1429, 1426, 1424, 1420, 1283, 1280, 1278, 1261, 1200, 1183, 1180, 1170, 1161, 1142, 1141, 1140, 1134, 1108, 1095, 1093, 1092, 1077, 1074, 1073, 1070, 1001, 976, 967, 962, 949, 614, 601, 567, 523, 375, 357, 343, 334, 320, 310, 291, 283, 271, 259, 244, 222, 219, 210, 205, 202, 190, 178, 166, 142, 126, 118, 114, 100, 88, 84, 71, 66, 58, 51, 44, 37, 31, 17, 12]}, "positions_Å": "O106 11.11 13.02 15.78; H107 11.11 12.42 16.61; Ti110 12.46 12.50 18.92; C111 11.31 14.13 21.24; N112 11.52 13.86 19.84; C113 10.83 14.79 18.97; H114 11.66 15.14 21.51; H115 10.24 14.08 21.51; H116 11.85 13.41 21.85; H117 9.75 14.79 19.15; H118 10.99 14.54 17.91; H119 11.19 15.82 19.11; C120 9.67 11.48 18.28; N121 11.08 11.46 17.93; C122 11.42 10.19 17.29; H123 9.41 10.66 18.97; H124 9.41 12.42 18.77; H125 9.04 11.37 17.39; H126 12.47 10.18 16.98; H127 10.81 10.01 16.40; H128 11.26 9.34 17.97; C129 13.94 14.58 17.29; N130 13.75 13.22 17.74; C131 14.45 12.27 16.90; H132 13.41 15.28 17.93; H133 13.57 14.71 16.26; H134 15.01 14.85 17.29; H135 14.34 11.25 17.28; H136 14.08 12.30 15.87; H137 15.53 12.49 16.87; C138 12.45 10.55 20.99; N139 13.32 11.36 20.17; C140 14.72 11.06 20.35; H141 11.40 10.79 20.81; H142 12.59 9.48 20.80; H143 12.65 10.72 22.06; H144 15.33 11.69 19.70; H145 15.03 11.23 21.39; H146 14.94 10.00 20.12"}, "reactions": [{"sort": "exchange of its NMe₂ with the face's O–H", "equation": "O–H* + Ti(NMe₂)₄ → O–Ti(NMe₂)₃* + HNMe₂", "reacting_bonds": {"where_the_path's_search_began": "at an OH bonded to one Si, with that group's own hydrogen", "bonds_to_form": ["H107–N130", "Ti110–O106"], "bonds_to_break": ["O106–H107"], "bonds_free_to_break_or_stay": ["Ti110–N130"]}, "outcome": "No barrier was found along this path. DFT followed it downhill to the reacted state. It starts 0.13 eV below the reactants apart, with the gas's nearest atom 2.6 Å from one of the surface's.", "values": [{"quantity": "reaction energy with all the products on the surface, from the reactants apart", "eV": {"r²SCAN+rVV10": -1.83, "HSE06-D3(BJ)": -1.83, "optB88-vdW": -2.01, "rev-vdW-DF2": -1.63, "ωB97M-V": -1.9}, "agreement": "The slab's 5 methods with dispersion agree on the sign, and span 0.38 eV, or 21% of r²SCAN+rVV10's value."}, {"quantity": "reaction energy with the by-product in the gas, from the reactants apart", "eV": {"r²SCAN+rVV10": -1.4, "HSE06-D3(BJ)": -1.56, "optB88-vdW": -1.57, "rev-vdW-DF2": -1.3, "ωB97M-V": -1.49}, "agreement": "The slab's 5 methods with dispersion agree on the sign, and span 0.27 eV, or 19% of r²SCAN+rVV10's value."}, {"quantity": "desorption energy of the by-product, which includes the surface's relaxation afterwards, with no barrier searched for", "eV": {"r²SCAN+rVV10": 0.43, "HSE06-D3(BJ)": 0.27, "optB88-vdW": 0.44, "rev-vdW-DF2": 0.33, "ωB97M-V": 0.41}, "agreement": "The slab's 5 methods with dispersion agree on the sign, and span 0.17 eV, or 40% of r²SCAN+rVV10's value."}], "states": [{"state": "the path's start", "is": "no minimum, but the point from which DFT's free relaxation began, as the potential's search placed it", "energy_eV": -0.13, "lengths_Å": {"H107–N130": 3.06, "Ti110–O106": 3.95, "O106–H107": 0.96, "Ti110–N130": 1.94}}, {"state": "the path's end", "is": "a minimum", "energy_eV": -1.83, "lengths_Å": {"H107–N130": 1.02, "Ti110–O106": 1.96, "O106–H107": 2.31, "Ti110–N130": 2.28}, "bonded_neighbours_Å": {"O106": "Si71 1.58, Ti110 1.96", "H107": "N130 1.02", "Ti110": "N139 1.91, N121 1.91, N112 1.98, N130 2.28, O106 1.96", "N130": "H107 1.02, C131 1.47, C129 1.47, Ti110 2.28"}, "bader_charges_e": {"O106": -1.54, "H107": 0.39, "Ti110": 2.13, "N130": -1.09}, "gap_eV": {"r²SCAN+rVV10": 3.09, "HSE06-D3(BJ)": 4.17}, "dipole_e_Å": 0.19}, {"state": "the surface after the step", "is": "a minimum", "lengths_Å": {"Ti110–O106": 1.87}, "bonded_neighbours_Å": {"O106": "Si71 1.59, Ti110 1.87", "Ti110": "O106 1.87, N121 1.88, N139 1.90, N112 1.91"}, "bader_charges_e": {"O106": -1.51, "Ti110": 2.12}, "gap_eV": {"r²SCAN+rVV10": 3.07, "HSE06-D3(BJ)": 4.2}, "band_edges_from_the_vacuum_eV": {"r²SCAN+rVV10": {"highest_filled": -4.67, "lowest_empty": -1.6}, "HSE06-D3(BJ)": {"highest_filled": -5.28, "lowest_empty": -1.08}}, "dipole_e_Å": 0.12}, {"state": "the leaving gas", "is": "a molecule of C₂H₇N", "lengths_Å": {"H107–N130": 1.01}, "bonded_neighbours_Å": {"H107": "N130 1.01", "N130": "H107 1.01, C131 1.45, C129 1.45"}, "bader_charges_e": {"H107": 0.34, "N130": -1.03}, "homo_lumo_gap_eV": {"r²SCAN+rVV10": 5.15, "HSE06-D3(BJ)": 5.61}}], "positions_Å": {"the surface after the step": "Si71 10.34 0.72 14.53; O106 11.25 0.88 15.82; Ti110 12.47 0.37 17.14; C111 11.65 0.64 20.08; N112 12.03 1.19 18.81; C113 12.10 2.64 18.83; H114 12.37 0.92 20.87; H115 10.66 0.99 20.40; H116 11.62 -0.45 20.03; H117 11.12 3.09 19.05; H118 12.43 3.02 17.86; H119 12.81 3.00 19.59; C120 11.06 -2.01 17.68; N121 12.40 -1.47 17.55; C122 13.43 -2.39 17.98; H123 10.86 -2.34 18.71; H124 10.32 -1.24 17.43; H125 10.90 -2.86 17.01; H126 14.42 -1.99 17.76; H127 13.33 -3.36 17.48; H128 13.36 -2.57 19.07; C138 15.27 0.86 17.63; N139 14.20 0.99 16.67; C140 14.52 1.91 15.60; H141 14.96 0.25 18.48; H142 16.16 0.40 17.18; H143 15.58 1.85 18.02; H144 13.68 2.01 14.91; H145 14.76 2.91 15.99; H146 15.39 1.57 15.02"}}], "rates": {"about": "Rates are by transition-state theory, from each named method's energies on r²SCAN+rVV10's structures, with a value for each temperature. The spread is the range of the methods' logarithms. rev-vdW-DF2 and optB88-vdW are close kin, so their agreement shows little. Gases are ideal, with their translation, rigid rotation, symmetry number and spin. Calculated vibrations are r²SCAN+rVV10's harmonic ones, of the whole molecule and of the surface's light atoms that it engages. A small imaginary one counts as real, and any under 50 cm⁻¹ is raised to that. Every site is taken to cover 0.2 nm², to match the calculated one, to ignore its neighbours and to trap each molecule that strikes it while it's empty. Desorption follows from that by detailed balance. “At once” marks a constant over kT/h, about 10¹³ s⁻¹, where this theory fails and no spread is given. A reaction's rate is how fast an unreacted site is converted for good, if that were its only reaction. A product can fall back until its by-product leaves, or until a further step uses it up, which is assumed to take a second. Only the time that a site spends unreacted is counted, so a rate can exceed that step's. A reaction with no barrier, whose product lies below the bound molecule, is taken straight from the gas, with no wait as that molecule, so its rate is an upper limit. The rate includes the wait for a molecule, so it can't exceed the collisions, and methods that all reach that limit may still differ on the barrier. Tunnelling, other conformers and a weakly bound molecule's free gliding are left out, so the spread isn't the whole error. These are single steps on an ideal face, and not rates of growth.", "celsius": [150, 250, 350, 450], "gas_pressure_Pa": 10, "log10_collisions_with_a_site_per_second": [4.2, 4.2, 4.1, 4.1], "the_whole_molecule": {"vibrations": "calculated", "entropy_of_adsorption_J_per_mol_K_at_250_C_and_1_bar": -218, "desorption": {"log10_prefactor_per_second_at_250_C": 19.4, "arrhenius_activation_energy_eV_at_250_C": {"r²SCAN+rVV10": 0.87, "rev-vdW-DF2": 0.78, "optB88-vdW": 1.06, "HSE06-D3(BJ)": 0.92, "ωB97M-V": 0.85}, "log10_rate_constant_per_second": {"r²SCAN+rVV10": [9.0, 11.0, 12.3, "at once"], "rev-vdW-DF2": [10.1, 11.9, 13.0, "at once"], "optB88-vdW": [6.7, 9.1, 10.8, 11.9], "HSE06-D3(BJ)": [8.4, 10.5, 12.0, 13.0], "ωB97M-V": [9.2, 11.2, 12.5, "at once"], "spread": [3.4, 2.8, 2.2, null]}}, "log10_share_of_sites_taken_if_it_did_not_react": {"r²SCAN+rVV10": [-4.7, -6.8, -8.2, -9.1], "rev-vdW-DF2": [-5.8, -7.7, -8.9, -9.8], "optB88-vdW": [-2.4, -4.9, -6.6, -7.8], "HSE06-D3(BJ)": [-4.2, -6.4, -7.8, -8.8], "ωB97M-V": [-5.0, -7.0, -8.3, -9.3], "spread": [3.4, 2.8, 2.3, 2.0]}}, "reactions": [{"equation": "O–H* + Ti(NMe₂)₄ → O–Ti(NMe₂)₃* + HNMe₂", "note": "No barrier was found on the path to its product, so its rate is an upper limit.", "vibrations": "calculated", "desorption_of_its_by_product": "at once", "log10_chance_that_a_colliding_molecule_reacts_before_it_leaves": {"r²SCAN+rVV10": [0.0, 0.0, 0.0, 0.0], "rev-vdW-DF2": [0.0, 0.0, 0.0, 0.0], "optB88-vdW": [0.0, 0.0, 0.0, 0.0], "HSE06-D3(BJ)": [0.0, 0.0, 0.0, 0.0], "ωB97M-V": [0.0, 0.0, 0.0, 0.0], "spread": [0.0, 0.0, 0.0, 0.0]}, "log10_rate_per_site_per_second": {"r²SCAN+rVV10": [4.2, 4.2, 4.1, 4.1], "rev-vdW-DF2": [4.2, 4.2, 4.1, 4.1], "optB88-vdW": [4.2, 4.2, 4.1, 4.1], "HSE06-D3(BJ)": [4.2, 4.2, 4.1, 4.1], "ωB97M-V": [4.2, 4.2, 4.1, 4.1], "spread": [0.0, 0.0, 0.0, 0.0]}}]}, "run_times": ["placing of the adsorbate's starts, by geometry alone: 8 s on 4 vCPUs (Intel Xeon).", "relaxations with a learned potential, and not DFT, 2 runs (146 atoms): 1 to 44 s each on one shared H100.", "anneals by molecular dynamics, and relaxations with a learned potential, and not DFT, 2 runs (136 to 146 atoms): 40 to 86 s each on one shared H100.", "search for poses with the learned potential PET-MAD-S 1.6.0 and D3 (146 atoms): 2,010 s on 16 vCPUs (AMD EPYC).", "r²SCAN+rVV10 relaxation, with the learned potential PET-MAD choosing the steps, 11 runs (109 to 146 atoms): 42 to 373 s each on 16 vCPUs (AMD EPYC, Intel Xeon).", "r²SCAN+rVV10 single point, with a search for lower electronic states, 8 runs (109 to 146 atoms): 48 to 618 s each on 16 vCPUs (AMD EPYC, Intel Xeon).", "r²SCAN+rVV10 relaxation of a molecule in the DFT code, with the learned potential PET-MAD choosing the steps (37 atoms): 45 s on 16 vCPUs (AMD EPYC).", "r²SCAN+rVV10 single point of a molecule in the DFT code, with a search for lower electronic states (37 atoms): 45 s on 16 vCPUs (AMD EPYC).", "search for the step's paths with the learned potential PET-MAD and D3(BJ) (146 atoms): 3,950 s on 32 vCPUs (AMD EPYC).", "first guesses at the step's saddles with the learned potential PET-MAD and D3(BJ) (146 atoms): 595 s on 16 vCPUs (Intel Xeon).", "searches for saddles and their ends with a learned potential, and not DFT, 3 runs (146 atoms): 42 to 268 s each on one shared H100.", "turning groups about their bonds, with no energies: 4 s on 4 vCPUs (AMD EPYC).", "checks of the proposed structures with the learned potential PET-MAD and D3(BJ) (146 atoms): 376 s on 8 vCPUs (AMD EPYC).", "r²SCAN+rVV10 search for saddles and their ends in the DFT code, with the learned potential PET-MAD choosing the steps (146 atoms): 1,837 s on 32 vCPUs (AMD EPYC).", "r²SCAN+rVV10 relaxation of a molecule in the DFT code, with the learned potential PET-MAD choosing the steps (10 atoms): 31 s on 8 vCPUs (Intel Xeon).", "r²SCAN+rVV10 single point of a molecule in the DFT code, with a search for lower electronic states (10 atoms): 35 s on 8 vCPUs (Intel Xeon).", "rev-vdW-DF2 single point of a molecule in the DFT code, with a search for lower electronic states (37 atoms): 22 s on 16 vCPUs (AMD EPYC).", "optB88-vdW single point of a molecule in the DFT code, with a search for lower electronic states (37 atoms): 33 s on 16 vCPUs (AMD EPYC).", "HSE06-D3(BJ) single point of a molecule in the DFT code, with a search for lower electronic states (37 atoms): 10 s on one H200.", "ωB97M-V single point of a molecule in the DFT code, with a search for lower electronic states (37 atoms): 27 s on one H200.", "rev-vdW-DF2 single point of a molecule in the DFT code, with a search for lower electronic states (10 atoms): 20 s on 8 vCPUs (AMD EPYC).", "optB88-vdW single point of a molecule in the DFT code, with a search for lower electronic states (10 atoms): 29 s on 8 vCPUs (Intel Xeon).", "HSE06-D3(BJ) single point of a molecule in the DFT code, with a search for lower electronic states (10 atoms): 22 s on 8 vCPUs (AMD EPYC).", "ωB97M-V single point of a molecule in the DFT code, with a search for lower electronic states (10 atoms): 55 s on 8 vCPUs (AMD EPYC).", "rev-vdW-DF2 single point, with a search for lower electronic states, 2 runs (109 to 146 atoms): 34 to 138 s each on 16 vCPUs (AMD EPYC, Intel Xeon).", "optB88-vdW single point, with a search for lower electronic states, 2 runs (109 to 146 atoms): 43 to 48 s each on 16 vCPUs (AMD EPYC).", "HSE06-D3(BJ) single point, with a search for lower electronic states (109 atoms): 16 s on one H200.", "ωB97M-V single point, with a search for lower electronic states (109 atoms): 32 s on one H200.", "rev-vdW-DF2 single points on 2 structures in the DFT code, with a search for lower electronic states (146 atoms): 100 s on 16 vCPUs (AMD EPYC).", "optB88-vdW single points on 2 structures in the DFT code, with a search for lower electronic states (146 atoms): 93 s on 16 vCPUs (AMD EPYC).", "HSE06-D3(BJ) single points on 2 structures in the DFT code, with a search for lower electronic states (146 atoms): 400 s on 16 vCPUs (AMD EPYC).", "ωB97M-V single points on 2 structures in the DFT code, with a search for lower electronic states (146 atoms): 4,030 s on 16 vCPUs (Intel Xeon).", "r²SCAN+rVV10 force constants by finite differences in the DFT code, 17 runs (37 to 146 atoms): 55 to 2,283 s each on 16 vCPUs (AMD EPYC, Intel Xeon).", "HSE06-D3(BJ) single point, with a search for lower electronic states (146 atoms): 204 s on 16 vCPUs (AMD EPYC).", "ωB97M-V single point, with a search for lower electronic states (146 atoms): 1,337 s on 16 vCPUs (Intel Xeon).", "r²SCAN+rVV10 force constants by finite differences in the DFT code (10 atoms): 215 s on 8 vCPUs (AMD EPYC)."]}